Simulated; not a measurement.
{"formula": "C19H6F6O6", "space_group": "P2_1", "property": "Bader charges", "method": {"name": "r²SCAN+rVV10, with Bader's analysis of the density", "program": "our DFT code", "known_error": "In our tests on over 100 crystals, our DFT code's and VASP's mean charges of an element differed by 0.01 e in the median, and by about 0.3 e at most, in perchlorates, where our DFT code's match a calculation with all the electrons."}, "notes": ["Sites are numbered by element in the order of the structure's list, and are given only where an element's atoms differ by 0.05 e or more.", "A Bader charge is not an oxidation state: in a salt it's usually smaller, and in an alloy it also counts how the atoms share the space.", "Our own script averages the atoms' charges, and gives any maximum of the density on a bond between two like atoms of a non-metal or metalloid to those atoms.", "The remaining notes are on the crystal's structure and ground state.", "In a crystal of molecules, the gap in r²SCAN+rVV10 was typically 35 to 45% narrower than by G₀W₀ in our tests."], "structure": {"cell": {"a": 6.586, "b": 9.235, "c": 13.448, "beta": 98.53}, "sites": [["C", "2a", 0.0241, 0, 0.1845], ["C", "2a", 0.0436, 0.4479, 0.9109], ["C", "2a", 0.0646, 0.8583, 0.0235], ["C", "2a", 0.0614, 0.6443, 0.6637], ["C", "2a", 0.1164, 0.5803, 0.7699], ["C", "2a", 0.1216, 0.5287, 0.59], ["C", "2a", 0.1714, 0.175, 0.3639], ["C", "2a", 0.1497, 0.8884, 0.7345], ["C", "2a", 0.1719, 0.7895, 0.6579], ["C", "2a", 0.2412, 0.4715, 0.9598], ["C", "2a", 0.261, 0.399, 0.0577], ["C", "2a", 0.2551, 0.0169, 0.7357], ["C", "2a", 0.2764, 0.1326, 0.8113], ["C", "2a", 0.2951, 0.8236, 0.5849], ["C", "2a", 0.3174, 0.6018, 0.8192], ["C", "2a", 0.383, 0.5483, 0.9151], ["C", "2a", 0.382, 0.0491, 0.6653], ["C", "2a", 0.4043, 0.9535, 0.5888], ["C", "2a", 0.4821, 0.1884, 0.694], ["H", "2a", 0.0604, 0.863, 0.7935], ["H", "2a", 0.1782, 0.9763, 0.221], ["H", "2a", 0.311, 0.7497, 0.5242], ["H", "2a", 0.4246, 0.6639, 0.7828], ["H", "2a", 0.5044, 0.9761, 0.534], ["H", "2a", 0.4623, 0.0666, 0.0471], ["O", "2a", 0.0746, 0.3304, 0.0641], ["O", "2a", 0.203, 0.1456, 0.8871], ["O", "2a", 0.2354, 0.8119, 0.0338], ["O", "2a", 0.4008, 0.3928, 0.1255], ["O", "2a", 0.4101, 0.2354, 0.7814], ["O", "2a", 0.3953, 0.7575, 0.3432], ["F", "2a", 0.0386, 0.3997, 0.6051], ["F", "2a", 0.0635, 0.5644, 0.4931], ["F", "2a", 0.2103, 0.2529, 0.4491], ["F", "2a", 0.2429, 0.2505, 0.2915], ["F", "2a", 0.2829, 0.0538, 0.3784], ["F", "2a", 0.3258, 0.5102, 0.6039]], "relaxed_in": "r²SCAN+rVV10", "starting_structure": "a measured one from the Crystallography Open Database"}, "values": {"mean_charges_e": {"C": 0.54, "H": 0.12, "O": -1.16, "F": -0.67}, "charges_of_unlike_sites_e": {"C1": 0.02, "C2": 0.0, "C3": 1.59, "C4": 0.06, "C5": -0.03, "C6": 1.9, "C7": 1.9, "C8": 0.02, "C9": -0.03, "C10": 0.01, "C11": 1.59, "C12": 0.01, "C13": 1.6, "C14": 0.0, "C15": 0.01, "C16": 0.06, "C17": -0.01, "C18": 0.03, "C19": 1.58, "O1": -1.1, "O2": -1.2, "O3": -1.18, "O4": -1.19, "O5": -1.09, "O6": -1.18}, "mean_basin_volumes_Å3": {"C": 8.2, "H": 5.9, "O": 18.3, "F": 14.0}}, "ground_state": {"method": "r²SCAN+rVV10", "program": "our DFT code", "energy_above_hull_meV_per_atom": 246, "magnetic_order": "none"}, "notes_on_the_results": {"notes": ["The basins leave out 5% of the cell, where the density is under 0.001 electrons per bohr³.", "The remaining notes are on the crystal's structure and ground state.", "Its volume ends 7% smaller than in the measured structure from which it began. The calculation leaves out thermal and zero-point expansion."]}, "run_times": {"this_property": ["Our DFT code, r²SCAN+rVV10 single point with Bader charges (74 atoms, 48 k-points): 77 s on 16 vCPUs (Intel Xeon)."]}}